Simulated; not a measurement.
{"step": "Al(acac)(CH3)* → Al(acac)* + CH3*", "abbreviations": {"acac": "acetylacetonate, C5H7O2"}, "face": "η₂-CuAl(001)", "about": "Part of a network of reactions for the thermal atomic layer deposition of CuAl on itself. The slab was cut from the crystal at rev-vdW-DF2's lattice (a = 12.064, b = 4.085, c = 6.914 Å), and is 11.3 Å thick, with its lowest 70% of atoms held and Al and Cu outermost. That cell is monoclinic, with β = 124.9°. In rev-vdW-DF2 it had the lowest surface energy of 43 endings of 6 low-index faces that aren't polar, each in its smallest cell, at chemical potentials midway between those of the film's equilibria with its two neighbouring solids. In rev-vdW-DF2's tests of this slab with Cl, CO and an adatom, a finer k-mesh than the energies' moved an energy of adsorption by up to 0.02 eV (1.6%), a wider cell (where the site was the same) by 0.01 eV (1.1%), and more held layers by 0.05 eV (3.6%), where the percentages are of those energies' mean size. The film is taken to be this form of the crystal, though it may grow in another, or be amorphous.", "method": "Plane-wave PAW DFT in our DFT code. rev-vdW-DF2 made the structures and vibrations, from starts that learned potentials proposed, and r²SCAN+rVV10, optB88-vdW and RPBE are single points on those structures. optB88-vdW is close kin to rev-vdW-DF2, so their agreement shows little, and RPBE has no dispersion, so it binds large fragments too weakly. A star marks what is adsorbed. Each fragment is alone in its cell on a clean face, where a film that grows is crowded and rough. Energies are electronic, with no zero-point energy unless they say so. The slab is Al60Cu55, with its lowest 80 atoms held, in a cell of 1.23 nm² by 32.5 Å, with a dipole correction. Its k-mesh is 2×2 shifted for structures and 3×3 shifted for energies, which are extrapolated from a Gaussian smearing of 0.2 eV. Each energy had a search for lower electronic states. rev-vdW-DF2's also tested for a magnet, and the other methods have spin only where it found one. Wavenumbers are with the slab held still, so by the reduced mass the stretch of a bond to one of its atoms is too low, by up to about half where that atom is much the lighter. Reactants and products are each at their lowest found, and apart, from runs that aren't among those timed here. Atoms count as bonded within 1.22 times the sum of their covalent radii plus 0.1 Å, and hollows of different stacking aren't told apart.", "search": "The learned potential PET-MAD began 18 scans and 40 guesses with the bonds half made, and refined the lowest, which it also tried at 24 other places. Another learned potential climbed from 32 copies of the lowest tops. DFT tried 4 of the lowest paths, and a lower one may exist. Moves between sites and conformers are taken to be faster than the step. One calculator jumped between all these structures, which is the likely cause of any warning on its trajectory's energy.", "known_errors": ["Against 15 barriers of small molecules on Ru, Rh, Ir and NiAl, derived from measurements (three are those of functionals that match molecular beams, one of them RPBE), the mean absolute error was 0.41 eV (46% of the mean size) in rev-vdW-DF2, 0.50 (55%) in r²SCAN+rVV10, 0.35 (39%) in optB88-vdW and 0.16 (18%) in RPBE. On average rev-vdW-DF2 put the 7 from the gas 0.56 eV (77%) too low, the 5 splittings on the surface 0.29 eV (31%) too low and the 3 recombinations 0.28 eV (22%) too high. In rev-vdW-DF2, 29 differences between them of over 0.2 eV (0.87 on average) were 58% off, and 86% had the right sign. So rev-vdW-DF2 missed our pass mark (0.2 eV and 25%, with differences under 50% off and 85% right in sign). RPBE met it. Trends between faces are barely tested. No measured case had a halogen, a precursor or a large ligand, or was on Mo or a silicide.", "In all 26 whole reactions that were checked against tabulated enthalpies (of metal halides, carbonyls and RuO₄), all four methods put the way from the gaseous precursor to the film too far uphill, by a mean 1.6 to 1.9 eV a molecule (47% to 57% of the mean size). Their spread doesn't show this error, and how it's shared among the steps is unknown.", "A random 162 steps were searched again on PET-MAD alone, about three times as hard and from another seed. In rev-vdW-DF2 its top was over 0.1 eV lower (about 14% of a typical barrier) in 24, and that much higher in 11. Only 10 of the lower ones were converged saddles that lead to the products, and those were at most 0.5 eV lower.", "As a test of the program alone, VASP made r²SCAN+rVV10 single points on the same structures for 1099 steps of smaller fragments without spin. Its barriers differed from our DFT code's by a mean 0.004 eV (0.6% of their mean size), and by at most 0.03."], "outcome": "The top is a saddle that was converged on DFT's forces, with a negative curvature along its mode. DFT relaxations from its two sides gave the structures before and after it. Those could stop at 0.05 eV/Å, so either may be a shelf and no true minimum.", "top_above_the_reactants_eV": {"rev-vdW-DF2": 1.75, "r²SCAN+rVV10": 1.84, "optB88-vdW": 1.83, "RPBE": 1.42, "range": "0.42 eV, 25% of their mean size (0.09 eV without RPBE)"}, "reaction_energy_eV": {"rev-vdW-DF2": 0.61, "r²SCAN+rVV10": 0.82, "optB88-vdW": 0.6, "RPBE": 0.71, "range": "0.22 eV, 32% of their mean size (0.22 eV without RPBE)", "signs": "agree"}, "rates": {"about": "By transition-state theory, at kT/h over the highest in free energy of the top and the two sides, with no tunnelling, diffusion or count of equivalent paths. Where two fragments meet, a constant is per site, and is to be multiplied by both coverages. The adsorbate's atoms vibrate harmonically on a rigid slab, with imaginary modes and those under 50 cm⁻¹ raised to that, which understates the entropy of what is loosely bound.", "°C": [200, 300, 400], "forward": {"rev-vdW-DF2_zero_point_change_to_the_top_eV": -0.03, "rev-vdW-DF2_prefactor_over_the_top_at_300_°C_per_s": "2.6e+13", "log10_rate_constant_per_s": {"rev-vdW-DF2": [-5.0, -1.7, 0.6], "r²SCAN+rVV10": [-5.9, -2.5, -0.1], "optB88-vdW": [-5.8, -2.4, 0.0], "RPBE": [-1.4, 1.2, 3.1], "range": [4.5, 3.7, 3.2], "range_without_RPBE": [0.9, 0.8, 0.7]}}, "backward": {"rev-vdW-DF2_zero_point_change_to_the_top_eV": -0.01, "rev-vdW-DF2_prefactor_over_the_top_at_300_°C_per_s": "2.4e+13", "log10_rate_constant_per_s": {"rev-vdW-DF2": [1.2, 3.4, 4.9], "r²SCAN+rVV10": [2.6, 4.5, 5.8], "optB88-vdW": [0.2, 2.6, 4.2], "RPBE": [5.9, 7.2, 8.2], "range": [5.7, 4.6, 4.0], "range_without_RPBE": [2.4, 1.9, 1.6]}}}, "in_rev-vdW-DF2": {"apart": {"Al(acac)(CH3)*": "Al to 2 Al and 1 Cu; O to 1 Al (×2); C to 1 Al", "Al(acac)*": "Al to 1 Al and 1 Cu; O to 1 Al (×2); C to 1 Al", "CH3*": "C to 1 Al"}, "along_the_path": {"before": {"eV_against_the_top_on_the_structures_mesh": -0.17, "parting_Al1–C2_Å": 2.09, "bonded": "Al to 3 Al and 2 Cu; C to 1 Al; O to 1 Al"}, "top": {"eV_against_the_top_on_the_structures_mesh": 0.0, "parting_Al1–C2_Å": 2.72, "bonded": "Al to 2 Al and 1 Cu; C to 1 Al; O to 1 Al"}, "after": {"eV_against_the_top_on_the_structures_mesh": -0.03, "parting_Al1–C2_Å": 3.21, "bonded": "Al to 2 Al and 1 Cu; C to 1 Al; O to 1 Al"}}, "at_the_top": {"bonds_to_the_slab_Å": {"Al1–Cu(s)": [2.46], "Al1–Al(s)": [2.57, 2.87], "C2–Al(s)": [2.05], "O19–Al(s)": [1.95]}, "own_bonds_Å": {"C6–C10": 1.49, "Al1–O11": 1.8, "C10–O11": 1.31, "C10–C12": 1.4, "C12–C14": 1.39, "C14–C15": 1.48, "Al1–O19": 1.91, "C14–O19": 1.35}, "bader_charge_e": -0.77, "bader_charges_e": {"Al1": 1.4, "C2": -0.71, "C6": 0.03, "C10": 0.66, "O11": -1.33, "C12": -0.02, "C14": 0.54, "C15": 0.01, "O19": -1.45}, "work_function_eV": {"clean": 4.09, "with_it": 3.26}, "d_band_centre_of_the_bonded_atoms_when_clean_eV": -3.45, "moment_of_the_cell_μB": 0.36, "largest_move_of_a_slab_atom_Å": 0.53, "wavenumbers_cm-1": "75i 42 56 68 113 117 124 134 146 157 178 202 235 249 278 327 367 420 426 464 496 554 590 594 611 670 798 893 927 986 992 1002 1006 1147 1182 1251 1310 1339 1354 1359 1366 1387 1411 1414 1418 1452 1524 2831 2856 2871 2933 2933 2979 2996 3038 3046 3109", "structure_Å": "Al1 0.00 0.00 1.84; C2 1.42 2.27 2.32; H3 0.58 1.85 2.91; H4 1.33 3.35 2.55; H5 2.36 1.91 2.78; C6 -0.13 -0.56 5.91; H7 -0.60 0.42 6.13; H8 0.61 -0.78 6.69; H9 -0.94 -1.31 5.95; C10 0.47 -0.54 4.55; O11 -0.37 -0.33 3.56; C12 1.85 -0.72 4.35; H13 2.47 -0.85 5.23; C14 2.49 -0.79 3.12; C15 3.94 -1.04 2.96; H16 4.41 -0.24 2.36; H17 4.10 -1.98 2.38; H18 4.45 -1.12 3.93; O19 1.79 -0.66 1.97; Cu(s) -0.61 -1.43 -0.07; Al(s) -1.70 0.96 0.17; Al(s) 1.93 -1.24 0.12; Al(s) 1.62 2.42 0.29"}}, "run_times": ["a search for a fragment's poses with the learned potential PET-MAD (134 atoms): 1,528 s on 16 vCPUs (Intel Xeon).", "a search for a step's saddles with the learned potential PET-MAD (134 atoms): 2,917 s on 16 vCPUs (AMD EPYC).", "rev-vdW-DF2 search for a saddle and its ends in our DFT code, with the learned potential PET-MAD choosing the steps, 2 runs (134 atoms): 1,357 to 2,982 s each on 16 vCPUs (Intel Xeon).", "rev-vdW-DF2 relaxation of a slab in our DFT code (115 atoms): 109 s on 16 vCPUs (Intel Xeon).", "rev-vdW-DF2 single point on a slab in our DFT code, with a search for lower electronic states, 3 runs (115 to 134 atoms): 58 to 1,106 s each on 16 vCPUs (AMD EPYC, Intel Xeon).", "r²SCAN+rVV10 single point on a slab in our DFT code, with a search for lower electronic states (115 atoms): 227 s on 16 vCPUs (AMD EPYC).", "optB88-vdW single point on a slab in our DFT code, with a search for lower electronic states (115 atoms): 67 s on 16 vCPUs (AMD EPYC).", "RPBE single point on a slab in our DFT code, with a search for lower electronic states (115 atoms): 68 s on 16 vCPUs (Intel Xeon).", "searches for saddles and their ends with a learned potential, and not DFT (134 atoms): 50 s on one shared H100.", "r²SCAN+rVV10 single point on a slab in our DFT code, with a search for lower electronic states (134 atoms): 315 s on 32 vCPUs (AMD EPYC).", "optB88-vdW single point on a slab in our DFT code, with a search for lower electronic states (134 atoms): 476 s on 32 vCPUs (AMD EPYC).", "RPBE single point on a slab in our DFT code, with a search for lower electronic states (134 atoms): 260 s on 32 vCPUs (AMD EPYC).", "rev-vdW-DF2 force constants of an adsorbate by finite differences in our DFT code, 4 runs (134 atoms): 701 to 1,247 s each on 16 vCPUs (AMD EPYC, Intel Xeon)."]}